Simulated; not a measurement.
{"formula": "Mg3Au4Zn7", "space_group": "C2/m", "property": "plasma frequency and Fermi velocity", "method": {"name": "r²SCAN", "program": "The DFT code and BoltzTraP2 26.3.1", "known_error": "In our tests on 28 metals, its plasma frequencies missed the measured ones by 13% in the median and were mostly too high, most of all in the magnets Fe and FeSn, at 1.7 and 2.6 times the measured."}, "notes": ["BoltzTraP2 interpolated the bands from 5474 irreducible k-points. The sums over the Fermi surface are at 300 K, without spin–orbit coupling. The plasma frequency is Drude's, unscreened. All electrons are taken to have one mean free path λ, which isn't calculated. Correlations that make electrons heavier are left out."], "values": {"plasma_frequency_eV": 6.08, "rms_fermi_velocity_1e5_m_per_s": 10.1, "resistivity_times_mean_free_path_1e-16_ohm_m2": 14.0, "lowest_plasma_frequency_eV": 5.17, "highest_plasma_frequency_eV": 6.76, "resistivity_times_mean_free_path_along_best_axis_1e-16_ohm_m2": 11.5, "resistivity_times_mean_free_path_along_worst_axis_1e-16_ohm_m2": 18.7}, "structure": {"cell": {"a": 13.242, "b": 4.189, "c": 10.407, "beta": 127.46}, "sites": [["Mg", "2a", 0, 0, 0], ["Mg", "4i", 0.2916, 0, 0.244], ["Au", "4i", 0.0809, 0, 0.8031], ["Au", "4i", 0.3517, 0, 0.767], ["Zn", "2c", 0, 0, 0.5], ["Zn", "4i", 0.1828, 0, 0.4206], ["Zn", "4i", 0.3391, 0, 0.006], ["Zn", "4i", 0.449, 0, 0.6015]], "relaxed_in": "r²SCAN", "starting_structure": "a calculated one from the Alexandria database"}, "ground_state": {"method": "r²SCAN", "program": "dft", "energy_above_hull_meV_per_atom": 24, "magnetic_order": "none"}, "notes_on_the_results": {"notes": ["The plasma frequency is 6.76 eV along b, 6.20 at 5° from the normal to the ab plane and 5.17 at 5° from a, with a root mean square of 6.08. On their own k-mesh, these sums have 0.23 states per eV and atom at the Fermi level.", "The resistivity times λ is 11.5 × 10⁻¹⁶ Ω m² along b, 13.4 at 4° from the normal to the ab plane and 18.7 at 4° from a, with a harmonic mean of 14.0."]}, "run_times": {"this_property": ["r²SCAN single point with band energies, 14 runs (14 atoms, 200 k-points): from 14 s (bands at 263 k-points) to 53 s (bands at 1,094 k-points) on 16 vCPUs (AMD EPYC), summing to 8.2 min.", "BoltzTraP2, band interpolation and Boltzmann transport, 4 runs (14 atoms, 8 bands): from 11 s (104 irreducible k-points) to 24 s (1,960 irreducible k-points) on 4 vCPUs (AMD EPYC), summing to 63 s.", "BoltzTraP2, band interpolation and Boltzmann transport (14 atoms, 8 bands, 5,474 irreducible k-points): 78 s on 32 vCPUs (Intel Xeon).", "Together these used 2.9 vCPU-hours."]}}